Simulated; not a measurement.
{"formula": "Hf4GaSiC2", "space_group": "P-6m2", "property": "plasma frequency and Fermi velocity", "method": {"name": "r²SCAN", "program": "The DFT code and BoltzTraP2 26.3.1", "known_error": "In our tests on 28 metals, its plasma frequencies missed the measured ones by 13% in the median and were mostly too high, most of all in the magnets Fe and FeSn, at 1.7 and 2.6 times the measured."}, "notes": ["BoltzTraP2 interpolated the bands from 132 irreducible k-points. The sums over the Fermi surface are at 300 K, without spin–orbit coupling. The plasma frequency is Drude's, unscreened. All electrons are taken to have one mean free path λ, which isn't calculated. Correlations that make electrons heavier are left out."], "values": {"plasma_frequency_eV": 4.18, "rms_fermi_velocity_1e5_m_per_s": 5.82, "resistivity_times_mean_free_path_1e-16_ohm_m2": 16.8, "lowest_plasma_frequency_eV": 3.61, "highest_plasma_frequency_eV": 4.43, "resistivity_times_mean_free_path_along_best_axis_1e-16_ohm_m2": 15.4, "resistivity_times_mean_free_path_along_worst_axis_1e-16_ohm_m2": 20.7}, "structure": {"cell": {"a": 3.277, "c": 13.609}, "sites": [["Hf", "2g", 0, 0, 0.3477], ["Hf", "2h", "1/3", "2/3", 0.1632], ["Ga", "1a", 0, 0, 0], ["Si", "1d", "1/3", "2/3", 0.5], ["C", "2i", "2/3", "1/3", 0.2543]], "relaxed_in": "r²SCAN", "starting_structure": "a calculated one from the Open Quantum Materials Database"}, "ground_state": {"method": "r²SCAN", "program": "dft", "energy_above_hull_meV_per_atom": 85, "magnetic_order": "none"}, "notes_on_the_results": {"notes": ["The plasma frequency is 4.43 eV in the ab plane and 3.61 along c, with a root mean square of 4.18. On their own k-mesh, these sums have 0.31 states per eV and atom at the Fermi level.", "The resistivity times λ is 15.4 × 10⁻¹⁶ Ω m² in the ab plane and 20.7 along c, with a harmonic mean of 16.8."]}, "run_times": {"this_property": ["r²SCAN single point with band energies, 2 runs (8 atoms, 432 k-points): 22 s (bands at 72 k-points) and 29 s (bands at 132 k-points) on 4 vCPUs (AMD EPYC).", "r²SCAN single point with band energies (8 atoms, 432 k-points, bands at 320 k-points): 19 s on 16 vCPUs (AMD EPYC).", "BoltzTraP2, band interpolation and Boltzmann transport, 2 runs (8 atoms, 6 bands): 6 s (72 irreducible k-points) and 6 s (132 irreducible k-points) on 4 vCPUs (Intel Xeon).", "Together these used 9.3 vCPU-minutes."]}}